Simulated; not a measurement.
{"formula": "RbSmO2", "space_group": "R-3m", "property": "lattice thermal conductivity", "of": {"temperature_K": 300}, "method": {"name": "the phonons' Boltzmann equation with three-phonon, four-phonon and isotope scattering, and wave-like tunnelling between branches, on forces from r²SCAN", "program": "Our DFT code, phono3py 4.13 and FourPhonon 1.3, with our own scripts for the force constants", "known_error": "In our test of r²SCAN near 300 K on 44 crystals that are bonded in three dimensions, it lay typically 13% above single crystals' measured values and 50% above polycrystals', and one in ten was off by a factor of 2."}, "notes": ["The conductivity is a mean over directions, for the perfect lattice as it is at 0 K, whether or not that survives to this temperature.", "The force constants were fitted to the forces in 108 randomly displaced supercells, with Born charges found by perturbation theory in our DFT code with r²SCAN.", "The strongest bonds set the cubic forces' share, which says little of a loosely held atom.", "The carriers' medians are weighted by the heat that each mode carries, and that of the free path needn't be the product of the other two. These medians follow whichever modes still carry the heat, so more scattering can raise them.", "The carriers' speed along a direction is only its part that way, and the figures that name no direction are of the mean.", "Branches are counted from the lowest at each wavevector.", "The phonons' mesh has 3,969 wavevectors, and a listed mode's share of the heat is that of all its equivalent wavevectors together. The modes nearest Γ also stand for the longer waves that the mesh misses, so their shares, and those of the lowest frequencies, depend on the mesh.", "Tunnelling between branches is in the conductivity, and is left out of the shares of the heat and of the medians.", "The grains' walls are taken to scatter every phonon. The values by axis within one grain have the bulk crystal's tunnelling.", "The 4f levels of Sm, which scatter phonons and hold heat in a real crystal, are left out.", "Wavevectors q are in the reciprocal axes of the conventional cell.", "Our tests of these vibrations against measurement had no crystal with a partly filled 4f shell in the core.", "The remaining notes are on the crystal's structure and ground state.", "Sm is calculated as trivalent, with its 4f electrons held in the core, so their moment and levels are left out. Its PAW file is pslibrary's, regenerated with an added f projector that was set by agreement with VASP.", "Sm's empty 4f level may really lie below the conduction band, and narrow the gap.", "The gap in r²SCAN is usually too narrow, unless a real 4f level lies inside it."], "structure": {"cell": {"a": 3.582, "c": 19.619}, "sites": [["Rb", "3a", 0, 0, 0], ["Sm", "3b", 0, 0, 0.5], ["O", "6c", 0, 0, 0.2267]], "relaxed_in": "r²SCAN", "starting_structure": "a measured one from the Crystallography Open Database"}, "values": {"conductivity_W_per_m_K": 6.3, "conductivity_by_axis_W_per_m_K": {"a": 7.8, "b": 7.8, "c": 3.4}, "isotopically_pure_conductivity_W_per_m_K": 6.5, "conductivity_in_100_nm_grains_W_per_m_K": 4.9, "conductivity_by_axis_within_one_100_nm_grain_W_per_m_K": {"a": 6.1, "b": 6.1, "c": 2.5}, "frequency_below_which_heat_is_carried_in_100_nm_grains_cm-1": {"50%": 91, "90%": 178}, "percent_of_heat_by_the_lowest_three_branches_in_100_nm_grains": 48, "lattice_thermal_diffusivity_mm2_per_s": 3.1, "isochoric_heat_capacity_MJ_per_m3_K": 2.02, "heat_carriers": {"median_free_path_nm": 15, "median_speed_km_per_s": 2.5, "median_lifetime_ps": 7.6, "percent_of_heat_capacity_that_carries_half_the_heat": 4.0}, "heat_carriers_along_the_best_direction": {"median_speed_km_per_s": 2.0, "median_lifetime_ps": 7.2, "percent_of_heat_capacity_that_carries_half_the_heat": 2.8}, "heat_carriers_along_the_worst_direction": {"median_speed_km_per_s": 1.6, "median_lifetime_ps": 11, "percent_of_heat_capacity_that_carries_half_the_heat": 0.72}, "frequency_below_which_heat_is_carried_cm-1": {"50%": 82, "90%": 164}, "percent_of_heat_by_frequency_cm-1": {"0 to 50": 28, "50 to 100": 37, "100 to 150": 23, "150 to 200": 6, "200 to 250": 0, "250 to 300": 3, "over 300": 3}, "percent_of_heat_by_branch": {"1": 13, "2": 23, "3": 20, "4": 12, "5": 19, "6": 7, "7 to 12": 7}, "modes_that_carry_the_most_heat": [{"branch": 3, "at": "q = (1/21, 0, 0)", "equivalent_wavevectors": 6, "frequency_cm-1": 28, "speed_km_per_s": 5.3, "lifetime_ps": 56, "percent_of_heat": 3.8}, {"branch": 2, "at": "q = (1/21, 0, 0)", "equivalent_wavevectors": 6, "frequency_cm-1": 17, "speed_km_per_s": 3.2, "lifetime_ps": 100, "percent_of_heat": 2.6}, {"branch": 1, "at": "q = (1/21, 0, 1/3)", "equivalent_wavevectors": 6, "frequency_cm-1": 20, "speed_km_per_s": 2.7, "lifetime_ps": 98, "percent_of_heat": 1.7}, {"branch": 2, "at": "q = (1/21, 0, 1/3)", "equivalent_wavevectors": 6, "frequency_cm-1": 24, "speed_km_per_s": 3.0, "lifetime_ps": 55, "percent_of_heat": 1.2}, {"branch": 2, "at": "q = (0, 1/21, 1/3)", "equivalent_wavevectors": 6, "frequency_cm-1": 24, "speed_km_per_s": 3.0, "lifetime_ps": 53, "percent_of_heat": 1.1}, {"branch": 3, "at": "q = (0, 1/21, 1/3)", "equivalent_wavevectors": 6, "frequency_cm-1": 34, "speed_km_per_s": 4.3, "lifetime_ps": 22, "percent_of_heat": 1.0}, {"branch": 3, "at": "q = (1/21, 1/21, 1/3)", "equivalent_wavevectors": 12, "frequency_cm-1": 50, "speed_km_per_s": 4.4, "lifetime_ps": 12, "percent_of_heat": 0.9}, {"branch": 3, "at": "q = (1/21, 1/21, 0)", "equivalent_wavevectors": 6, "frequency_cm-1": 46, "speed_km_per_s": 4.6, "lifetime_ps": 20, "percent_of_heat": 0.8}], "heat_capacity_weighted_anharmonic_linewidth_percent_of_frequency": 2.2, "cubic_forces_at_classical_thermal_displacements_percent_of_harmonic": 20, "four_phonon_percent_of_heat_carrying_phonons_scattering": 14, "tunnelling_percent_of_conductivity": 2}, "ground_state": {"method": "r²SCAN", "program": "our DFT code", "energy_above_hull_meV_per_atom": 0, "magnetic_order_without_4f_moments": "none"}, "notes_on_the_results": {"notes": ["The conductivity would be 21% higher without four-phonon scattering, and 5% lower in the relaxation-time approximation.", "Our own correction for the longest sound waves, which phono3py's mesh samples poorly, gives 6% of the conductivity.", "Tunnelling isn't calculated again for the mean values without four-phonon scattering, with one isotope of each element and in grains, but is held at 0.15 W/(m K).", "By the fitted force constants, the lowest optical mode at Γ is 68 cm⁻¹, moving the atoms mostly perpendicular to c, with 68% of its kinetic energy on Rb and 30% on Sm; and the lowest mode of the waves that double the cell, at q = (0, 0, 3/2), is 42 cm⁻¹, moving the atoms mostly perpendicular to c, with 87% of its kinetic energy on Sm and 13% on O.", "A separate calculation of its harmonic spectrum, by frozen waves, found no imaginary mode at its own wavevectors."]}, "run_times": {"this_property": ["Drawing of randomly displaced supercells: 1 s on 4 vCPUs (AMD EPYC).", "Our DFT code, r²SCAN single point, 110 runs: from 6 s (16 atoms, 2×2×2 k-mesh) to 28 s (32 atoms, 2×2×2 k-mesh) on 4 vCPUs (AMD EPYC), summing to 25 min.", "Our DFT code, r²SCAN single point, 2 runs (32 atoms, 18 k-points): 15 to 20 s each on 16 vCPUs (AMD EPYC).", "Our DFT code, r²SCAN DFPT permittivity and Born charges with their ground state (4 atoms, 196 k-points, 256-point k-mesh for the field's response in a reduced basis, 672-point k-mesh for the sum of the electric susceptibility): 92 s on 4 vCPUs (AMD EPYC).", "phono3py and FourPhonon, phonon Boltzmann transport with three-phonon scattering and randomly sampled four-phonon processes, after a fit of force constants to given forces (4 atoms, 3,969 three-phonon q-points): 3.9 min on 16 vCPUs (AMD EPYC).", "Together these used 3.0 vCPU-hours."]}}